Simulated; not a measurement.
{"series": "XPS lines: O in place of N, in a stack of amorphous HfO₂ between TiN(001) electrodes with 5.2 more O per nm², by its depth", "what_changes": "its depth. The atom with the hole differs too, as each member says", "about": "These values are gathered from the members' own records, and the series may have further members that aren't given here. A pair of members is compared in the methods that have both. The methods disagree on it if two put it in opposite orders, each by more than any stated margin, and it's otherwise too close to tell if one is within that margin. Signs are counted likewise. A percentage is null where the mean size is within the margin. Agreement between methods doesn't show that they're right.", "quantities": [{"quantity": "the added atom's O 1s binding energy from the Fermi level, in eV", "methods_and_checks": ["XPS binding energies by ΔSCF in VASP 6.6.1, with plane waves to 420 eV and PAW potentials, in the meta-GGA r²SCAN, the meta-GGA LAK and the GGA PBEsol, each self-consistent. A binding energy is the total energy with one core electron taken from one atom, less the ground state's, with the atoms held. The valence electrons relax about the hole. The hole is spherical and has no spin, and the other core electrons are frozen, so there are no multiplets, spin–orbit splittings, satellites or widths. The structures were relaxed beforehand in our DFT code's r²SCAN. The runs have the one k-point (¼, ¼, 0), 0.2 eV of Gaussian smearing and no spin. The electron goes to the Fermi level, so the cell stays neutral. The hole's periodic images are removed by this study's own model of a Gaussian charge between grounded plates, with the oxide's calculated optical permittivity. The metal's electrons screen the hole, partly on its own atom, whose gain is counted in the bands within about 1 eV of the Fermi level. Holes are made only in the metal and within about 5.5 Å of it, since in so small a cell a further one and its images can pull the oxide's conduction band down to the Fermi level. The defect has the lowest form that a search found near its site, from starts that were built by rule or proposed by learned potentials. It's named as it was built, and its bonds show what it became. Only a few of the added and near atoms have a hole. Most near ones were picked for a bond to an added atom or for the largest change of their potential in our DFT code, so they aren't typical. The Fermi level sets its charge. Its own images are removed by that model too, with the static permittivity and a charge that is fitted to the far atoms' levels. Each binding energy is calculated as a difference from the same line in a gas, and put on an absolute scale by the measured O 1s at 539.9 eV in H₂O (as given in Huang, J. Chem. Theory Comput., 20, 7990, 2024). A shift uses no measured value. Against measurements, this study's HSE06 values (r²SCAN's at metals) were off on average by 0.32 eV (28.4%) in 55 shifts of atoms at interfaces or defects (with the right sign in 50 of the 51 of 0.3 eV or more), 0.33 eV (12.1%) in 16 shifts between layers (with the right sign in 16 of the 16 of 0.3 eV or more) and 0.42 eV (42% of a typical shift of 1 eV) in 38 lines counted from another element's or from a metal's Fermi level. Our marks are 25% with nine right signs in ten for each of the first two groups, and 0.5 eV for the third. By those, the first misses. Without GeO₂'s values, whose miss led us to change Ge's PAW file, the first group was 0.29 eV (26.6%) off, and the first misses. 49 more measured values have no calculated one. A measured peak's assignment to a bonding is itself often inferred, and some were measured on another shell, as Ga's and Ge's 3d. Of the shifts in the first two groups, O's 12 were 0.50 eV (32.1%) off. As a test of the frozen core, HSE06's shifts between gas molecules were set against all-electron ΔSCF in PySCF: O 1s was, on average over 15 shifts, 0.02 eV (1%) off. Each value is one atom's, in one small model, and atoms of one bonding differ by a few tenths of an eV in a glass. The core is frozen but for the hole."], "members": [{"member": "O in place of N (built at N69), 4.3 Å into the electrode from the electrode's outer plane at interface 1: O302, added, with bonds to six Ti", "r²SCAN": 531.52, "LAK": 531.53, "PBEsol": 531.54}, {"member": "O in place of N (built at N114), in the electrode's outer plane at interface 1: O302, added, with bonds to five Ti", "r²SCAN": 530.63, "LAK": 530.64, "PBEsol": 530.71}], "agreement": {"margin": 0.1, "all methods": {"on_each_member's_sign": {"agree": 2, "disagree": 0}, "on_each_pair's_order": {"agree": 1, "disagree": 0}}, "LAK against r²SCAN": {"on_each_member's_sign": {"agree": 2, "disagree": 0}, "on_each_pair's_order": {"agree": 1, "disagree": 0}, "mean_difference": 0.01, "mean_absolute_difference_as_percent_of_the_mean_size": 0.0, "mean_absolute_difference_in_changes_between_members_as_percent_of_their_mean_size": 0.0}, "PBEsol against r²SCAN": {"on_each_member's_sign": {"agree": 2, "disagree": 0}, "on_each_pair's_order": {"agree": 1, "disagree": 0}, "mean_difference": 0.05, "mean_absolute_difference_as_percent_of_the_mean_size": 0.0, "mean_absolute_difference_in_changes_between_members_as_percent_of_their_mean_size": 6.7}}}, {"quantity": "the change that the defect makes in an atom's Ti 2p binding energy, in eV", "methods_and_checks": ["XPS binding energies by ΔSCF in VASP 6.6.1, with plane waves to 420 eV and PAW potentials, in the meta-GGA r²SCAN, the meta-GGA LAK and the GGA PBEsol, each self-consistent. A binding energy is the total energy with one core electron taken from one atom, less the ground state's, with the atoms held. The valence electrons relax about the hole. The hole is spherical and has no spin, and the other core electrons are frozen, so there are no multiplets, spin–orbit splittings, satellites or widths. The structures were relaxed beforehand in our DFT code's r²SCAN. The runs have the one k-point (¼, ¼, 0), 0.2 eV of Gaussian smearing and no spin. The electron goes to the Fermi level, so the cell stays neutral. The hole's periodic images are removed by this study's own model of a Gaussian charge between grounded plates, with the oxide's calculated optical permittivity. The metal's electrons screen the hole, partly on its own atom, whose gain is counted in the bands within about 1 eV of the Fermi level. Holes are made only in the metal and within about 5.5 Å of it, since in so small a cell a further one and its images can pull the oxide's conduction band down to the Fermi level. The defect has the lowest form that a search found near its site, from starts that were built by rule or proposed by learned potentials. It's named as it was built, and its bonds show what it became. Only a few of the added and near atoms have a hole. Most near ones were picked for a bond to an added atom or for the largest change of their potential in our DFT code, so they aren't typical. The Fermi level sets its charge. Its own images are removed by that model too, with the static permittivity and a charge that is fitted to the far atoms' levels. Each binding energy is calculated as a difference from the same line in a gas, and put on an absolute scale by the measured Ti 2p₃/₂ at 465.4 eV in TiCl₄ (as given in Kahk, Faraday Discuss., 236, 364, 2022). A shift uses no measured value. Against measurements, this study's HSE06 values (r²SCAN's at metals) were off on average by 0.32 eV (28.4%) in 55 shifts of atoms at interfaces or defects (with the right sign in 50 of the 51 of 0.3 eV or more), 0.33 eV (12.1%) in 16 shifts between layers (with the right sign in 16 of the 16 of 0.3 eV or more) and 0.42 eV (42% of a typical shift of 1 eV) in 38 lines counted from another element's or from a metal's Fermi level. Our marks are 25% with nine right signs in ten for each of the first two groups, and 0.5 eV for the third. By those, the first misses. Without GeO₂'s values, whose miss led us to change Ge's PAW file, the first group was 0.29 eV (26.6%) off, and the first misses. 49 more measured values have no calculated one. A measured peak's assignment to a bonding is itself often inferred, and some were measured on another shell, as Ga's and Ge's 3d. As a test of the frozen core, HSE06's shifts between gas molecules were set against all-electron ΔSCF in PySCF: Ti 2p was, in one shift, 0.29 eV (7%) too large. Each value is one atom's, in one small model, and atoms of one bonding differ by a few tenths of an eV in a glass. The core is frozen but for the hole."], "members": [{"member": "O in place of N (built at N69), 4.3 Å into the electrode from the electrode's outer plane at interface 1: Ti101, bonded to the added O, with bonds to five N and one O", "r²SCAN": 0.16, "LAK": 0.16, "PBEsol": 0.13}, {"member": "O in place of N (built at N114), in the electrode's outer plane at interface 1: Ti119, bonded to the added O, with bonds to four N and two O", "r²SCAN": 0.03, "LAK": 0.02, "PBEsol": 0.04}], "agreement": {"margin": 0.1, "all methods": {"on_each_member's_sign": {"agree": 1, "disagree": 0, "too_close_to_tell": 1}, "on_each_pair's_order": {"agree": 0, "disagree": 0, "too_close_to_tell": 1}}, "LAK against r²SCAN": {"on_each_member's_sign": {"agree": 1, "disagree": 0, "too_close_to_tell": 1}, "on_each_pair's_order": {"agree": 1, "disagree": 0}, "mean_difference": -0.005, "mean_absolute_difference_as_percent_of_the_mean_size": null, "mean_absolute_difference_in_changes_between_members_as_percent_of_their_mean_size": 7.7}, "PBEsol against r²SCAN": {"on_each_member's_sign": {"agree": 1, "disagree": 0, "too_close_to_tell": 1}, "on_each_pair's_order": {"agree": 0, "disagree": 0, "too_close_to_tell": 1}, "mean_difference": -0.01, "mean_absolute_difference_as_percent_of_the_mean_size": null, "mean_absolute_difference_in_changes_between_members_as_percent_of_their_mean_size": 30.8}}}]}